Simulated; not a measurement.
{"formula": "Sr3WO6", "space_group": "R-3", "property": "point defect", "of": {"defect": "O vacancy", "site": ["O", "18f", 0.0259, 0.1764, 0.4071]}, "method": {"name": "r²SCAN supercell at one k-point, searched from several starting structures in PBEsol, corrected for its size, and set against HSE06's band edges", "program": "VASP 6.6.1, with our DFT code for the band edges and the permittivity, and pydefect 0.10.1 for the correction", "known_error": "Seven anion vacancies' levels were 0.6 eV from measured ones on average; formation energies were 0.5 eV off for Schottky and Frenkel pairs, nearly all in halides, and a like calculation of neutral oxygen vacancies was 0.8 eV off."}, "notes": ["In such a compound of W, HSE06's gap may be too wide as well as too narrow, and the levels' depths err with it. The edges' error also passes into the formation energies of charged states, and of those with a shallow or localised carrier.", "The remaining notes are on the crystal's structure and ground state.", "In a wide-gap oxide of Ti, V, Nb, Ta, Mo or W, the gap in r²SCAN is typically 0 to 15% below the measured edge of absorption, by our tests."], "caution": "Some of these results are doubtful; see the notes after them.", "structure": {"cell": {"a": 9.828, "c": 11.479}, "sites": [["Sr", "18f", 0.0403, 0.2696, 0.2061], ["W", "3a", 0, 0, 0], ["W", "3b", 0, 0, 0.5], ["O", "18f", 0.0256, 0.1707, 0.9013], ["O", "18f", 0.0259, 0.1764, 0.4071]], "relaxed_in": "r²SCAN", "starting_structure": "a calculated one from the Alexandria database"}, "values": {"host_band_gap_eV": 4.73, "stable_charges": [2, 1, 0], "further_charges_may_be_stable": true, "transition_levels": [{"charges": "+2/+1", "above_valence_band_eV": 3.35, "below_conduction_band_eV": 1.38}, {"charges": "+1/0", "above_valence_band_eV": 4.06, "below_conduction_band_eV": 0.67}], "formation_energy_with_fermi_level_at_valence_band_top_eV": {"+2": -5.09, "+1": -1.75, "0": 2.32}, "formation_energy_with_fermi_level_in_mid_gap_eV": -0.36, "growth_for_these_energies": {"favours_the_defect": "most", "chemical_potentials_from_elements_at_0_K_eV": {"O": -3.95}, "in_equilibrium_with": ["elemental W", "solid SrO from the Materials Project"]}, "opposite_growth": {"chemical_potentials_from_elements_at_0_K_eV": {"O": -1.1}, "in_equilibrium_with": ["O₂ gas at 1000 K and 1 bar"], "adds_to_formation_energy_eV": 2.85}, "unpaired_electrons": {"+2": 0, "+1": 1, "0": 0}, "capture_of_a_carrier": {"charge_before": 1, "captures": "hole", "zero_phonon_line_eV": 3.35, "relaxation_energy_eV": 1.14, "mean_phonon_energy_meV": 52, "huang_rhys_factor": 21.9, "classical_barrier_to_nonradiative_capture_eV": 1.07, "emission_peak_if_radiative_eV": 2.21, "emission_width_at_300_K_eV": 0.66}}, "ground_state": {"method": "r²SCAN", "program": "our DFT code", "energy_above_hull_meV_per_atom": 22, "magnetic_order": "none"}, "notes_on_the_results": {"notes": ["Charges from +2 to 0 were calculated, in a supercell of 60 atoms whose images lie 9.8 Å apart. There, at one mean-value k-point, away from Γ, VASP relaxed six defect structures with PBEsol, and then, with r²SCAN, the best at each charge that the defect held. A relaxation stops, often at its first step in the second functional, once it is predicted to gain under 4 meV more in the first or 8 meV in the second, and that gain is counted. One that runs out of steps may have up to 50 meV left. The size correction (after Kumagai and Oba) uses a static permittivity of 11.9 to 13.5 by axis. Of two sites it is on the one that is lowest at a charge of +2, by 0.56 eV in PBEsol. Its other charges were started only there, and on another site its levels may differ.", "Aligned by the mean electrostatic potential, HSE06's valence-band top lies 0.72 eV below r²SCAN's, and its conduction-band bottom 0.42 eV above r²SCAN's, whose gap is 3.59 eV with the supercell's settings. These values leave out spin–orbit coupling, which narrows the ground state's gap by 0.06 eV. Unless it is said below, a deep level stays put while those edges move, so its depth changes by that edge's shift.", "At a charge of +2, its nearest W (at first 1.94 Å away) moves about 0.35 Å outwards. At a charge of +1, with one unpaired electron and 45% of the atoms' spin on one W, its nearest W (at first 1.94 Å away) moves about 0.2 Å outwards. At a charge of 0, its nearest W (at first 1.94 Å away) moves about 0.15 Å outwards.", "At a charge of +1 the defect can capture a hole from the valence-band top, which frees 3.35 eV. The atoms then move, by 3.8 amu^½ Å in mass-weighted distance, and give 1.14 eV to phonons, so the emission peaks at 2.21 eV. Of that relaxation, 0.40 eV is the correction for the cell's size, mostly for the ions' polarisation beyond it. The motion and its forces are only those within the cell. By the forces that set off that motion, the phonons' mean energy is 52 meV, and so the Huang–Rhys factor is 22. That makes the band 0.57 eV wide at half its height in the cold, and 0.66 eV at 300 K. The two states' parabolas cross 1.1 eV up, which is the classical barrier to capture without light. Any error in HSE06's gap passes into these energies. Stiff modes rule the phonons' mean energy, so the Huang–Rhys factor is a lower bound. The hole is taken from its band's edge, though by this method it first traps itself in this crystal, by 0.86 eV, which would lower the zero-phonon line by as much. In our tests in GaN, this method's emission peaks were 0.15 to 0.9 eV too low.", "No run was made at a negative charge, since the search stops where PBEsol shows no level of the defect's own for more electrons, so such a state isn't ruled out.", "O₂ is taken as no richer than at 1000 K and 1 bar, and all else is at 0 K. With the Fermi level less than 2.55 eV above the valence-band top its energy is below zero, so it would form until it had pushed the Fermi level back.", "The remaining notes are on the crystal's structure and ground state.", "The crystal lies 22 meV per atom above another structure of this formula, one from the Materials Project in space group P1."]}, "run_times": {"this_property": ["Our DFT code, r²SCAN single point (20 atoms, 32 k-points): 9 s on 4 vCPUs (Intel Xeon).", "Our DFT code, HSE06 single point with band energies (20 atoms, 3×3×3 k-mesh, bands at 1 k-point): 35 s on 16 vCPUs (AMD EPYC).", "Our DFT code, r²SCAN single point with band energies (20 atoms, 54 k-points, bands at 4 k-points): 16 s on 4 vCPUs (Intel Xeon).", "Our DFT code, r²SCAN DFPT Γ-point phonons, permittivity and Born charges with their ground state (20 atoms, 32 k-points, further k-points of its own for the field's response): 34 s on 16 vCPUs (AMD EPYC).", "pydefect, finite-size charge corrections, 9 runs: 2 to 3 s each on 4 vCPUs (AMD EPYC), summing to 20 s.", "Its runs, timed or not, include those on the perfect crystal, and any on an element, but not those behind its hull of competing phases."]}}